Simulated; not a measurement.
{"formula": "PbB2S4", "space_group": "Cccm", "property": "electric field gradients and quadrupole couplings", "method": {"name": "r²SCAN", "program": "dft", "known_error": "In our tests on 74 crystals, 83 quadrupole couplings of various elements lay typically 10% from the measured ones, and within 25% four times in five, though small ones can be far off."}, "notes": ["The gradients are for atoms at rest. Vzz is the tensor's principal value of largest size. A coupling is the size of eQVzz/h, for the isotope's tabulated quadrupole moment Q (Stone, IAEA, INDC(NDS)-0833, 2021). A site's number counts its element's sites in the structure's order.", "Spin–orbit coupling is left out, which can move the gradients at and beside Pb. In our tests it moved some heavy elements' by next to nothing, and Bi's in Bi₂Se₃ by over half.", "We haven't compared a gradient at Pb with measurement, so the known error doesn't cover it.", "The remaining notes are on the crystal's structure and ground state.", "The gap in r²SCAN is typically 20 to 30% too narrow, by our tests.", "With spin–orbit coupling a gap in r²SCAN is usually too narrow, so it needn't be nearer the real one than the gap without."], "caution": "Some of these results are doubtful; see the notes after them.", "values": {"sites": {"Pb": {"Vzz_1e21_V_per_m2": 10.8, "asymmetry": 0.22}, "B": {"Vzz_1e21_V_per_m2": -0.076, "asymmetry": 0.31, "Vzz_axis": "at 40° to its shortest bond (to S)", "isotope": "11B", "quadrupole_coupling_size_MHz": 0.074, "highest_NQR_line_MHz": 0.038}, "S1": {"Vzz_1e21_V_per_m2": -8.47, "asymmetry": 0.95, "isotope": "33S", "quadrupole_coupling_size_MHz": 14.2, "highest_NQR_line_MHz": 8.1}, "S2": {"Vzz_1e21_V_per_m2": -8.54, "asymmetry": 0.97, "isotope": "33S", "quadrupole_coupling_size_MHz": 14.3, "highest_NQR_line_MHz": 8.21}}}, "structure": {"cell": {"a": 5.177, "b": 10.234, "c": 10.254}, "sites": [["Pb", "4a", 0, 0, 0.25], ["B", "8l", 0.0003, 0.2538, 0], ["S", "8k", 0.25, 0.25, 0.1401], ["S", "8l", 0.2447, 0.89, 0]], "relaxed_in": "r²SCAN", "starting_structure": "a calculated one from the Alexandria database"}, "ground_state": {"method": "r²SCAN", "program": "dft", "energy_above_hull_meV_per_atom": 17, "magnetic_order": "none"}, "notes_on_the_results": {"notes": ["By Löwdin's projections, B's p orbital along the axis of Vzz holds 0.73 electrons, and the two across it 0.77 each on average. These counts move charge from anions to cations, so they compare only between sites with like neighbours, and to about 0.03 electron. In our tests an imbalance of under 0.2 electron followed the gradient poorly.", "Where the asymmetry is near 1, Vzz's sign and axis say little.", "The remaining notes are on the crystal's structure and ground state.", "The crystal lies 17 meV per atom above another structure of this formula, one built by analogy with a form of SrB₂S₄, in space group P2_1/c."]}, "run_times": {"this_property": ["r²SCAN single point with electric field gradients (14 atoms, 144 k-points): 21 s on 4 vCPUs (Intel Xeon).", "r²SCAN single point (14 atoms, 144 k-points): 27 s on 4 vCPUs (Intel Xeon).", "Together these used 3.2 vCPU-minutes."]}}